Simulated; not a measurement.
{"formula": "FeTiTe3", "space_group": "P2_1/m", "property": "magnetic ordering temperature, exchange couplings and magnons", "method": {"name": "r²SCAN linear response, with a classical Monte Carlo", "program": "The DFT code and UppASD 6.0.2"}, "notes": ["These values belong to the calculated collinear order, which may well not be the real one, and another order would have others.", "The spins are turned slightly, with all the electrons free to relax, and the energy is mapped on E = −Σ J e·e over pairs of unit vectors, so a positive J favours parallel spins.", "The model leaves out anisotropy, which can hold a collinear order against a small gain.", "The Curie–Weiss temperature is much rougher than an ordering temperature, and can have the wrong sign where couplings compete.", "A coupling's neighbours are the number of such pairs that an atom of its first site has, on average.", "An element's sites are numbered as they come in the structure.", "The values leave out spin–orbit coupling.", "The remaining notes are on the crystal's structure and ground state.", "r²SCAN's large moments can open a gap in a chalcogenide or pnictide of Fe, Co or Ni that is really a metal, as FeSe is, though a real gap may also be over twice as wide.", "r²SCAN+rVV10 can choose the wrong magnetic order, or give one to a crystal that really has none."], "caution": "Some of these results are doubtful; see the notes after them.", "structure": {"cell": {"a": 7.353, "b": 3.84, "c": 10.499, "beta": 113.94}, "sites": [["Fe", "2e", 0.0283, 0.25, 0.4177], ["Ti", "2e", 0.9706, 0.25, 0.8405], ["Te", "2e", 0.2238, 0.25, 0.6859], ["Te", "2e", 0.2971, 0.25, 0.3245], ["Te", "2e", 0.7552, 0.25, 0.9997]], "relaxed_in": "r²SCAN+rVV10", "starting_structure": "a calculated one from the Alexandria database"}, "values": {"neel_temperature_K": null, "mean_field_temperature_K": null, "curie_weiss_temperature_K": -247, "model_keeps_the_order": false, "magnon_bandwidth_meV": null, "mean_spins_with_what_they_induce_μB": {"Fe": 3.45, "Ti": 0.24}, "chief_couplings": [{"pair": "Fe–Fe", "distance_Å": 2.73, "neighbours": 1, "spins": "opposed", "J_meV": -96.7}, {"pair": "Fe–Fe", "distance_Å": 2.73, "neighbours": 1, "spins": "parallel", "J_meV": 84.7}, {"pair": "Fe–Fe", "distance_Å": 3.84, "neighbours": 2, "spins": "opposed", "J_meV": -25.3}, {"pair": "Fe–Fe", "distance_Å": 8.83, "neighbours": 1, "spins": "parallel", "J_meV": 8.1}, {"pair": "Fe–Fe", "distance_Å": 8.83, "neighbours": 1, "spins": "opposed", "J_meV": -3.3}, {"pair": "Fe–Fe", "distance_Å": 8.83, "neighbours": 2, "spins": "half opposed", "J_meV": -0.3}, {"pair": "Fe–Fe", "distance_Å": 10.36, "neighbours": 1, "spins": "opposed", "J_meV": -6.8}, {"pair": "Fe–Fe", "distance_Å": 10.36, "neighbours": 1, "spins": "parallel", "J_meV": 4.0}, {"pair": "Fe–Fe", "distance_Å": 10.36, "neighbours": 2, "spins": "half opposed", "J_meV": 0.0}, {"pair": "Fe–Ti", "distance_Å": 3.32, "neighbours": 1, "spins": "opposed", "J_meV": -25.0}, {"pair": "Fe–Ti", "distance_Å": 3.32, "neighbours": 1, "spins": "parallel", "J_meV": 2.2}, {"pair": "Fe–Ti", "distance_Å": 4.63, "neighbours": 1, "spins": "parallel", "J_meV": 4.8}, {"pair": "Fe–Ti", "distance_Å": 7.04, "neighbours": 1, "spins": "opposed", "J_meV": -6.6}, {"pair": "Fe–Ti", "distance_Å": 7.04, "neighbours": 1, "spins": "opposed", "J_meV": 1.7}, {"pair": "Ti–Ti", "distance_Å": 3.73, "neighbours": 1, "spins": "parallel", "J_meV": 10.1}, {"pair": "Ti–Ti", "distance_Å": 3.73, "neighbours": 1, "spins": "opposed", "J_meV": 0.4}, {"pair": "Ti–Ti", "distance_Å": 3.84, "neighbours": 2, "spins": "opposed", "J_meV": 0.7}]}, "ground_state": {"method": "r²SCAN+rVV10", "program": "dft", "energy_above_hull_meV_per_atom": 31, "magnetic_order": "antiferromagnetic"}, "notes_on_the_results": {"notes": ["In this calculation it is an insulator, with a gap of 0.15 eV. That is judged on a k-mesh, between whose points so narrow a gap may close. The moment on Te2 (0.11 μB) counts as induced, and not as a spin. Induced moments are by Hirshfeld's partitioning.", "All of one atom's couplings add up to: Fe +301, Ti +53.1 meV. In such a sum each counts as positive where it favours this order. The model fades them out between 7 and 14 Å, and each sum is of the faded ones, though the chief couplings are given whole. Pairs that the crystal's symmetry relates have different couplings in this order, which no Heisenberg model on a rigid lattice would give. One cause may be that the order strains the cell, so that the pairs' lengths differ from those listed by up to 0.15 Å. The couplings are therefore averaged for all but the magnons, and then add up to: Fe +67.2, Ti +13.8 meV. In the model, parallel spins lie 42 meV per spin above this order, with the structure held.", "Cooled in UppASD, the model ends in a spiral or canted state, 1.3 meV per spin below this order. That gain is 5.8% of the cooled state's energy. In that state the Fe–Ti pairs at 3.32 Å that are parallel in this order have a mean cosine of −0.18, and the Fe–Ti pairs at 3.32 Å that are opposed in this order have a mean cosine of −0.18.", "In a classical Monte Carlo (UppASD) the cooled state orders at 62 K, against 226 K in mean field. Since that state isn't the collinear order that was calculated, neither of its temperatures is given as a value. Couplings from small turns may not hold so far from the calculated order, so they suggest only that turning some spins would lower it. In one direction its order has next to no stiffness, since its layers or chains are hardly coupled or since couplings cancel, and a lone layer or chain of such spins never quite orders. So the Monte Carlo's figure is only an estimate: the temperature at which the order spreads across the finite sample that was simulated, or across one of its layers. Whether and where the real crystal orders would depend on its anisotropy and on quantum fluctuations, which are left out.", "The response is on a k-mesh of 75 points, with a smearing of 0.05 eV. The DFT code warned that this smearing is too wide for a gap on that mesh, so the couplings may be far from those at 0 K.", "With the same couplings, quantum spins that all had one S would have mean-field and Curie–Weiss temperatures (S + 1)/S times as large as these classical ones. But the model's moments differ in size, and if the real spins do too, no such factor holds.", "For Cr, Mn, Fe and Ni, r²SCAN's couplings are usually too strong (judging by Alaei et al., arXiv:2504.15764). Classical spins order too low, which partly hides that in the temperature.", "The remaining notes are on the crystal's structure and ground state.", "In its magnetic order, a distortion strains the crystal by up to 2.1% and shifts atoms by up to 0.09 Å, which is averaged out in the structure that is given.", "The ground state's band edges weren't searched for again with spin–orbit coupling, so its gap with that may be too wide."]}, "run_times": {"this_property": ["r²SCAN single point (20 atoms, 32 k-points, spin-polarised, light settings): 9 s on 16 vCPUs (AMD EPYC).", "r²SCAN single point with exchange couplings (20 atoms, 75 k-points, spin-polarised): 7.2 min on 16 vCPUs (Intel Xeon).", "UppASD, classical Heisenberg Monte Carlo temperature scan with the model's ground state and spin waves (8 spins and 686 couplings per cell, supercells of some thousands of spins): 13 min on 2 vCPUs (AMD EPYC).", "Together these used 2.4 vCPU-hours."]}}